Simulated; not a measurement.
{"formula": "Ca2La", "space_group": "Cm", "property": "a calculation that gave no result", "of": {"calculation": "the analysis of the shells"}, "method": {"name": "the analysis of the shells, for the crystal as relaxed in r²SCAN", "program": "dft"}, "notes": ["The remaining notes are on the crystal's structure and ground state.", "r²SCAN can give a metal moments that are too large, or that the real one lacks, and can choose the wrong order."], "caution": "The crystal's structure or ground state is in some doubt; see the notes after the results.", "structure": {"cell": {"a": 14.458, "b": 3.854, "c": 9.279, "beta": 105.59}, "sites": [["Ca", "2a", 0, 0, 0], ["Ca", "2a", 0.0561, 0, 0.6135], ["Ca", "2a", 0.3323, 0, 0.6678], ["Ca", "2a", 0.6652, 0, 0.3314], ["La", "2a", 0.3834, 0, 0.2676], ["La", "2a", 0.7269, 0, 0.955]], "relaxed_in": "r²SCAN", "starting_structure": "a calculated one from the Alexandria database"}, "ground_state": {"method": "r²SCAN", "program": "dft", "energy_above_hull_meV_per_atom": 27, "magnetic_order": "antiferromagnetic", "kind_of_order_is_decided_in_this_method": false}, "notes_on_the_results": {"notes": ["The DFT code has no result, since this run didn't finish.", "The remaining notes are on the crystal's structure and ground state.", "Another structure of this formula, one from Alexandria in space group Cmcm, lies 11 meV per atom below the crystal.", "The magnetic order is undecided, since the lowest states are too close to rank with confidence.", "In its magnetic order, a distortion shifts atoms by up to 0.03 Å, which is averaged out in the structure that is given."]}, "run_times": {"this_calculation": ["r²SCAN single point with density of states, with its SCF unconverged, 2 runs (24 atoms, 9×9×9 k-mesh, 17×17×17 k-mesh for the density of states, spin-polarised): 1.7 to 3.8 h each on 32 vCPUs (Intel Xeon).", "r²SCAN single point with density of states, out of memory (24 atoms, 9×9×9 k-mesh, 17×17×17 k-mesh for the density of states, spin-polarised): 8 s on 32 vCPUs (Intel Xeon).", "Together these used 175 vCPU-hours."]}}